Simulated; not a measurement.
{"formula": "SrOs2P2", "space_group": "I4/mmm", "property": "electric field gradients and quadrupole couplings", "method": {"name": "r²SCAN", "program": "dft", "known_error": "These runs use's own PAW data, which differ from the ground state's."}, "notes": ["The gradients are for atoms at rest. Vzz is the tensor's principal value of largest size. A coupling is the size of eQVzz/h, for the isotope's tabulated quadrupole moment Q (Stone, IAEA, INDC(NDS)-0833, 2021).", "Spin–orbit coupling is left out, which can move the gradients at and beside Os. In our tests it moved some heavy elements' by next to nothing, and Bi's in Bi₂Se₃ by over half.", "We haven't compared a gradient at Os with measurement, so the known error doesn't cover it."], "caution": "Some of these results are doubtful; see the notes after them.", "values": {"sites": {"Sr": {"Vzz_1e21_V_per_m2": -4.9, "asymmetry": 0.0, "isotope": "87Sr", "quadrupole_coupling_size_MHz": 36.2, "highest_NQR_line_MHz": 6.03}, "Os": {"Vzz_1e21_V_per_m2": 23.3, "asymmetry": 0.0, "Vzz_axis": "along c", "isotope": "189Os", "quadrupole_coupling_size_MHz": 485, "highest_NQR_line_MHz": 242}, "P": {"Vzz_1e21_V_per_m2": -1.35, "asymmetry": 0.0}}}, "structure": {"cell": {"a": 4.055, "c": 11.374}, "sites": [["Sr", "2a", 0, 0, 0], ["Os", "4d", 0, 0.5, 0.25], ["P", "4e", 0, 0, 0.3503]], "relaxed_in": "r²SCAN", "starting_structure": "a calculated one from the Materials Project"}, "ground_state": {"method": "r²SCAN", "program": "dft", "energy_above_hull_meV_per_atom": 0, "magnetic_order": "none"}, "notes_on_the_results": {"notes": ["By Löwdin's projections in the DFT code, Os's d orbitals hold 7.28 electrons, and dxy + dx²−y² − (dxz + dyz)/2 − dz² is −0.26, with z along the axis of Vzz. These counts move charge from anions to cations, so they compare only between sites with like neighbours, and to about 0.03 electron. A positive imbalance makes Vzz more positive, but uneven p orbitals, which aren't counted, often outweigh it.", "At Sr and P, a coarser mesh of k-points may change the gradient by up to a quarter, or by 0.04 × 10²¹ V/m² where it is small."]}, "run_times": {"this_property": ["r²SCAN single point with electric field gradients (5 atoms, 4,000 k-points): 26 s on 4 vCPUs (Intel Xeon).", "r²SCAN single point with electric field gradients on a coarser k-mesh as a check (5 atoms, 2,048 k-points): 12 s on 4 vCPUs (Intel Xeon).", "r²SCAN single point (5 atoms, 864 k-points): 8 s on 4 vCPUs (AMD EPYC).", "Together these used 3.1 vCPU-minutes."]}}